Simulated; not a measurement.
{"formula": "Zn4BeS5", "space_group": "I-4m2", "property": "point defect", "of": {"defect": "Zn on Be's site"}, "method": {"name": "HSE06 supercell at one k-point, with the atoms held where r²SCAN left them after a search in PBEsol, and corrected for its size", "program": "VASP 6.6.1, with our DFT code for the band gap and the permittivities, and pydefect 0.10.1 for the correction", "known_error": "This sort of defect wasn't checked systematically, but donors' levels deeper than 0.1 eV were 0.3 eV from measured ones on average, and anion vacancies' 0.5 eV."}, "notes": ["Charges from +2 to −2 were calculated, in a supercell of 90 atoms whose images lie 11.2 Å apart. There, at one mean-value k-point, away from Γ, VASP relaxed 15 defect structures with PBEsol, and then, with r²SCAN, the best at each charge that the defect held. A relaxation stops, often at its first step in the second functional, once it is predicted to gain under 4 meV more in the first or 8 meV in the second, and that gain is counted. One that runs out of steps may have up to 50 meV left. The size correction (after Kumagai and Oba) uses a static permittivity of 8.2 to 8.5 by axis.", "VASP then ran HSE06 on one of the defect's structures and on the perfect cell, with the atoms held. Those are the states that were stable in r²SCAN or might become so, and the hybrid hasn't tested any other charge. The valence-band top is the perfect cell's highest level, moved by r²SCAN's step from its k-point to the true top, and the gap of 3.8 eV is HSE06's by our DFT code.", "An electron that might trap itself beside it wasn't sought. Only the nearest neighbours are listed, so longer bonds may be left out.", "The remaining notes are on the crystal's structure and ground state.", "The gap in r²SCAN is typically 20 to 30% too narrow, by our tests."], "caution": "Some of these results are doubtful; see the notes after them.", "values": {"host_band_gap_eV": 3.75, "stable_charges": [0], "transition_levels": []}, "structure": {"cell": {"a": 3.726, "c": 26.625}, "sites": [["Zn", "4e", 0, 0, 0.1981], ["Zn", "4e", 0, 0, 0.4057], ["Be", "2a", 0, 0, 0], ["S", "2c", 0, 0.5, 0.25], ["S", "4f", 0, 0.5, 0.042], ["S", "4f", 0, 0.5, 0.6462]], "relaxed_in": "r²SCAN", "starting_structure": "a calculated one, made by putting other elements into a structure from the Materials Project or the Crystallography Open Database and relaxing it with the learned potential PET-OMat"}, "ground_state": {"method": "r²SCAN", "program": "our DFT code", "energy_above_hull_meV_per_atom": 22, "magnetic_order": "none"}, "notes_on_the_results": {"notes": ["The defect is neutral at every Fermi level, with no level found in the gap. No positive state was found to be stable in the gap. No negative state was found to be stable in the gap.", "Counting from the valence-band top, the study from r²SCAN's energies, in the same gap, has no level in the gap.", "At a charge of 0, it has 4 S at 2.34 Å, where Be had 4 S at 2.17 Å.", "HSE06 often makes so wide a gap too narrow, by a few tenths of an eV or, in the widest, by over 2 eV, so levels may lie further from one edge or both than is given, and one just inside the true gap may be missed."]}, "run_times": {"this_property": ["Our DFT code, r²SCAN single point (10 atoms, 49 k-points): 4 s on 4 vCPUs (Intel Xeon 6975P-C).", "Our DFT code, HSE06 single point with band energies (10 atoms, 25 k-points, bands at 3 k-points): 27 s on 16 vCPUs (AMD EPYC).", "Our DFT code, r²SCAN single point with band energies (10 atoms, 144 k-points, bands at 4 k-points): 11 s on 4 vCPUs (AMD EPYC).", "Our DFT code, r²SCAN DFPT Γ-point phonons, permittivity and Born charges with their ground state (10 atoms, 49 k-points, further k-points of its own for the field's response): 24 s on 16 vCPUs (AMD EPYC).", "pydefect, finite-size charge corrections, 14 runs: 2 to 3 s each on 4 vCPUs, summing to 32 s.", "Its runs, timed or not, include those on the perfect crystal, and the semilocal search for the defect's structures."]}}